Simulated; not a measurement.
{"formula": "Y5In2Ge2", "space_group": "Cmce", "property": "plasma frequency and Fermi velocity", "method": {"name": "r²SCAN", "program": "The DFT code and BoltzTraP2 26.3.1", "known_error": "In our tests on 28 metals, its plasma frequencies missed the measured ones by 13% in the median and were mostly too high, most of all in the magnets Fe and FeSn, at 1.7 and 2.6 times the measured."}, "notes": ["BoltzTraP2 interpolated the bands from 3684 irreducible k-points. The sums over the Fermi surface are at 300 K, without spin–orbit coupling. The plasma frequency is Drude's, unscreened. All electrons are taken to have one mean free path λ, which isn't calculated. Correlations that make electrons heavier are left out."], "values": {"plasma_frequency_eV": 2.18, "rms_fermi_velocity_1e5_m_per_s": 2.68, "resistivity_times_mean_free_path_1e-16_ohm_m2": 31.2, "lowest_plasma_frequency_eV": 1.85, "highest_plasma_frequency_eV": 2.5, "resistivity_times_mean_free_path_along_best_axis_1e-16_ohm_m2": 26.8, "resistivity_times_mean_free_path_along_worst_axis_1e-16_ohm_m2": 36.1}, "structure": {"cell": {"a": 15.631, "b": 7.902, "c": 7.777}, "sites": [["Y", "4a", 0, 0, 0], ["Y", "16g", 0.1259, 0.1718, 0.3332], ["In", "8d", 0.2139, 0, 0], ["Ge", "8f", 0, 0.1374, 0.6404]], "relaxed_in": "r²SCAN", "starting_structure": "a calculated one from the Alexandria database"}, "ground_state": {"method": "r²SCAN", "program": "dft", "energy_above_hull_meV_per_atom": 78, "magnetic_order": "none"}, "notes_on_the_results": {"notes": ["The plasma frequency is 2.50 eV along b, 2.14 along c and 1.85 along a, with a root mean square of 2.18. On their own k-mesh, these sums have 0.67 states per eV and atom at the Fermi level.", "The resistivity times λ is 26.8 × 10⁻¹⁶ Ω m² along b, 32.2 along c and 36.1 along a, with a harmonic mean of 31.2."]}, "run_times": {"this_property": ["r²SCAN single point with band energies, 13 runs (18 atoms, 90 k-points): from 23 s (bands at 36 k-points) to 2.4 min (bands at 1,228 k-points) on 16 vCPUs, summing to 18 min.", "BoltzTraP2, band interpolation and Boltzmann transport, 5 runs (18 atoms, 9 bands): from 3 s (36 irreducible k-points) to 16 s (1,385 irreducible k-points) on 4 vCPUs (AMD EPYC), summing to 31 s.", "BoltzTraP2, band interpolation and Boltzmann transport (18 atoms, 9 bands, 3,684 irreducible k-points): 51 s on 32 vCPUs (AMD EPYC).", "Together these used 5.2 vCPU-hours."]}}